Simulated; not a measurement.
{"formula": "CrAm2SbO7", "space_group": "Imma", "property": "refractive index and optical absorption", "method": {"name": "r²SCAN+U by independent particles, moved to HSE06's gap, without excitons, local fields, phonons or spin–orbit coupling", "program": "dft", "known_error": "We have no test on magnets, and in our tests on 54 other crystals with direct gaps over 1.2 eV, it missed the refractive index measured below the gap by 3% on average."}, "notes": ["Spin–orbit coupling, which is left out, splits a partly filled f shell, and may change the gap and this spectrum markedly.", "HSE06 can hold up moments and open a false gap in a compound that is really a metal, as many with one d electron or a mixed valence are.", "The onsets share the error of HSE06's gap. We have no test on such magnets, and in our tests on four magnetic dioxides of actinides HSE06 missed the measured gap by 0.3 eV on average.", "The remaining notes are on the crystal's structure and ground state.", "Nearly all the compounds of Am from which the hull is built are copies of like elements' compounds, so a missing competing phase is likelier than usual.", "A partly filled 5f shell has several states in r²SCAN, and a calculation can end in one that is up to 0.1 eV per atom above the lowest, with another gap and another ranking of the magnetic orders. In our tests against measurement, r²SCAN bound trivalent americium too weakly, by about 0.8 eV for each Am atom, and tetravalent by 0.4. So it can make americium divalent where it really isn't.", "The ground state's moments on americium are the spins alone, without the orbital moments that spin–orbit coupling brings. In trivalent americium, the usual kind, the orbital moment cancels the spin, so americium may really have no moment.", "r²SCAN puts the filled 5f levels of americium too high and the empty ones too low, so the real gap may be much wider than r²SCAN's, as it was by 1.5 to 2 eV in our tests of three dioxides.", "The ground state's two gaps alone don't show whether spin–orbit coupling has inverted the bands.", "r²SCAN+U can choose the wrong magnetic order, or give one to a crystal that really has none."], "values": {"refractive_index_at_long_wavelengths": 2.17, "electronic_permittivity": 4.71, "refractive_index_at_589_nm": 2.3, "refractive_index_at_589_nm_by_polarisation": {"along a": 2.35, "along b": 2.25, "along c": 2.29}, "birefringence_at_long_wavelengths": 0.066, "birefringence_at_589_nm": 0.097, "abbe_number": null, "onset_of_direct_absorption_at_1_per_μm_eV": 2.56, "onset_above_band_gap_eV": 0.18, "onset_of_direct_absorption_at_10_per_μm_eV": 2.85, "direct_absorption_at_589_nm_per_μm": 0, "efficiency_of_an_ideal_solar_cell_0.5_μm_thick_by_direct_absorption_percent": 10.0}, "structure": {"cell": {"a": 7.322, "b": 7.381, "c": 10.323}, "sites": [["Cr", "4c", 0.25, 0.25, 0.25], ["Am", "4a", 0, 0, 0], ["Am", "4d", 0.25, 0.25, 0.75], ["Sb", "4b", 0, 0, 0.5], ["O", "4e", 0, 0.25, 0.1636], ["O", "4e", 0, 0.25, 0.5769], ["O", "4e", 0, 0.25, 0.8723], ["O", "16j", 0.1998, 0.0437, 0.3748]], "relaxed_in": "r²SCAN+U (U = 1 eV on Cr)", "starting_structure": "a guess, made by putting other elements into another crystal's structure, with its cell estimated from like compounds, by learned potentials and a fit to DFT's volumes"}, "ground_state": {"method": "r²SCAN+U", "program": "dft", "energy_above_hull_meV_per_atom": 0, "magnetic_order": "ferrimagnetic"}, "notes_on_the_results": {"notes": ["Every transition is moved up by 2.24 eV, which makes the least direct gap 2.53 eV, as in HSE06. The band gap in HSE06 is 2.38 eV, and without phonons nothing is absorbed between the two.", "The transition across r²SCAN+U's least direct gap, at Γ, is forbidden or nearly so: its Kane energy 2|p|²/m is under 0.01 eV. No transition at that point up to 3.0 eV higher has a mean Kane energy of 1 eV.", "Some polarisation reaches 1 per μm at 2.53 eV, and at 2.65 eV all of them do, a spread of 0.12 eV. By axis, it is first reached at 2.64 eV along a, 2.53 eV along b and 2.65 eV along c. In between, the strongest absorption falls back to 1.7 per μm, at 2.65 eV.", "Up to 10 eV, the mean ε₂, smoothed by 0.1 eV, has peaks of 3.2 at 3.1 eV, 2.0 at 3.5 eV, 3.1 at 6.0 eV and 4.6 at 9.1 eV.", "The mean index rises by 0.2165 from 656 to 486 nm, for an Abbe number of 6.0, which doesn't count, since the crystal absorbs at or near those wavelengths.", "Sunlight (AM1.5G) offers 7.7 mA/cm² above the band gap of 2.38 eV, of which a film 500 nm thick on a mirror, with no reflection at its front, absorbs 5.3 by direct transitions. With only the radiative loss of a perfect absorber with that gap, a film's efficiency would be 10.0%. That is as uncertain as the absorption near the edge.", "The shift exceeds the gap that it corrects, so the strength of the absorption near the edge is uncertain. Where that absorption is strong, the index is uncertain too, even at long wavelengths. In a magnet one shift for all transitions is crude, and those within an ion's own shell, which colour many such crystals, are missing. With Am, spin–orbit coupling could lower the edge by anything from almost nothing to about 1.2 eV, and no value from this spectrum is corrected for that. If p, d or f levels of Am and Sb form a band edge, spin–orbit coupling mixes them, which can brighten a weak or forbidden transition, though not one that parity forbids, and can shrink the spread between polarisations. r²SCAN+U misplaces the f levels of Am, so the transitions from or to them are unreliable."]}, "run_times": {"this_property": ["HSE06 single point with band energies, 2 runs (22 atoms, 3×3×3 k-mesh, bands at 6 k-points, spin-polarised): 2.9 to 3.1 min each on 16 vCPUs (AMD EPYC).", "PBEsol+U single point, 2 runs (22 atoms, 2×2×2 k-mesh, spin-polarised): 24 to 26 s each on 4 vCPUs (Intel Xeon).", "PBEsol+U search for the lowest filling of the orbitals (22 atoms, 2×2×2 k-mesh, spin-polarised, light settings): 74 s on 4 vCPUs (Intel Xeon).", "r²SCAN+U single point with independent-particle optics, 2 runs (22 atoms, 5×5×5 k-mesh, spin-polarised): 1.8 min (1 k-point for the optics, 84 empty bands) and 40 min (120 empty bands, k·p interpolation between the k-points) on 16 vCPUs (Intel Xeon).", "Together these used 13 vCPU-hours."]}}